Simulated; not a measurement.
{"formula": "NbS4", "space_group": "C2/c", "property": "relaxed structure and formation energy", "method": {"name": "r²SCAN+rVV10", "program": "dft", "known_error": "On crystals of molecules or chains in our tests, it missed measured formation enthalpies by 0.07 eV per atom and volumes by 3% on average. Its competing phases and elements may have used one too. Put on one zero, their energies agreed within 0.13 meV per atom in nine of ten, but about one magnetic run in fifty ended in another state."}, "notes": ["The hull is built from a list of measured and predicted phases of these elements, in the same method. Most of those were relaxed by a learned potential and then loosely by DFT, which in a few left the potential's cell as it was.", "In our tests the cohesive energies of 22 transition metals missed by 0.4 eV per atom on average, and a compound carries its elements' errors in proportion.", "A label such as S1 counts that element's sites, in the structure's order.", "The formation energy is relative to bcc Nb and orthorhombic S₈."], "caution": "Some of these results are doubtful; see the notes after them.", "structure": {"cell": {"a": 13.261, "b": 10.491, "c": 7.012, "beta": 112.78}, "sites": [["Nb", "8f", 0.133, 0.2516, 0.3828], ["S", "8f", 0.0114, 0.1539, 0.019], ["S", "8f", 0.03, 0.3488, 0.0361], ["S", "8f", 0.2265, 0.3099, 0.7564], ["S", "8f", 0.2474, 0.4407, 0.5558]], "relaxed_in": "r²SCAN+rVV10", "before_relaxation": {"source": "a guess, made by putting other elements into another crystal's structure, and relaxing or resizing it with learned potentials", "space_group": "C2/c", "cell": {"a": 13.59, "b": 11.374, "c": 7.285, "beta": 112.8}, "sites": [["Nb", "8f", 0.1338, 0.249, 0.3842], ["S", "8f", 0.0121, 0.1592, 0.0312], ["S", "8f", 0.0303, 0.3383, 0.0491], ["S", "8f", 0.2257, 0.3128, 0.7403], ["S", "8f", 0.2455, 0.4269, 0.5421]]}}, "values": {"formation_energy_eV_per_atom": -0.763, "energy_above_hull_meV_per_atom": 16, "cohesive_energy_eV_per_atom": 4.58, "band_gap_eV": 1.09, "gap_is_direct": false, "least_direct_gap_eV": 1.2, "density_g_per_cm3": 3.27, "volume_Å3_per_atom": 22.48, "magnetic_order": "none", "dimensions_of_bonding": 1, "is_polar": false, "nearest_neighbours_Å": {"S–S": 2.06, "Nb–S": 2.49}, "neighbours": {"Nb": "8 S at 2.49 to 2.64 Å and 1 Nb at 2.89 Å", "S1": "1 S at 2.06 Å and 2 Nb at 2.49 and 2.64 Å", "S2": "1 S at 2.06 Å and 2 Nb at 2.50 and 2.64 Å", "S3": "1 S at 2.06 Å and 2 Nb at 2.50 Å", "S4": "1 S at 2.06 Å and 2 Nb at 2.50 and 2.51 Å"}, "lowest_mixture_of_other_formulas": [{"formula": "NbS3", "space_group": "P2_1/m", "share_of_atoms": 0.8, "formation_energy_eV_per_atom": -0.973, "structure_is_from": "the Materials Project"}, {"formula": "S", "share_of_atoms": 0.2}], "energy_above_that_mixture_meV_per_atom": 16}, "measured": ["Measured on NbS4 (amorphous): density 3.38 g/cm³ (mechanochemically prepared powder, gas pycnometry)."], "notes_on_the_results": {"notes": ["DFT reaches this structure both by itself and after a learned potential has taken the relaxation's first steps. No distortion of lower symmetry was looked for, except any that an order of spins or orbitals brings, so the crystal may be unstable against one.", "Through its 8 S, Nb shares faces with 2 Nb.", "The strongest bonds, judged by their lengths, form chains, and the shortest contact between those is S–S at 3.25 Å.", "Learned potentials relaxed some other structures of this formula and put them higher, and DFT didn't calculate them, so one may still be lower.", "No moments survive from a start with parallel spins.", "The band gap is indirect, from the zone-boundary point k = (0.5, 0.5, −0.5) to the zone-boundary point k = (1, 0, 0). The least direct gap lies at the zone-boundary point k = (1, 0, 0). Here k is in the reciprocal axes of the conventional cell.", "At its size, the gap in r²SCAN+rVV10 is typically 20 to 40% too narrow, by our tests, and can be under half the real one."]}, "run_times": {"relaxation_and_ground_state": ["The learned potential PET-MAD, first guess at the structure, which DFT may not use (20 atoms): 12 s on 4 vCPUs (Intel Xeon).", "r²SCAN+rVV10 single point, 2 runs (20 atoms, 24 k-points, spin-polarised): 8 to 11 s each on 16 vCPUs (AMD EPYC).", "r²SCAN+rVV10 relaxation, 5 runs (20 atoms): from 8 s (18 k-points, 6 steps) to 22 s (96 k-points, 6 steps) on 16 vCPUs (AMD EPYC), summing to 79 s.", "r²SCAN+rVV10 single point with band energies, 3 runs (20 atoms, 24 k-points): from 8 s (bands at 15 k-points) to 20 s (bands at 68 k-points) on 16 vCPUs (AMD EPYC), summing to 39 s.", "Together these used 37 vCPU-minutes."]}}